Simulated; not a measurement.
{"formula": "SrAu5Sn2", "space_group": "Immm", "property": "orbital make-up of the electronic states", "method": {"name": "r²SCAN, with Löwdin's projections of the states", "program": "our DFT code", "known_error": "In our tests on 61 crystals, our DFT code and VASP agreed within 0.05 eV on a centre and 1 point on a share nine times in ten, but another choice of orbitals often changes a share by 10 to 60% of itself, and typically moves a centre by 0.1 eV, or by 0.3 for an early metal's d and 0.7 for a metal's p."}, "notes": ["Our DFT code projects the states on free atoms' orbitals, made orthogonal by Löwdin's method, and our own script averages over energy, so counts and shares are approximate.", "A shell's centre is the mean energy of the middle 80% of its filled states, over all its element's atoms, and its marks are the means around their 10% and 90% points. Its count includes its share of the bonds, so a formally empty shell has one too.", "Energies are from the Fermi level, and states are counted down to −12 eV, or −17 for Sn 5s and Sn 5p. A shell may have gaps between its marks, so its centre is a mean and needn't be a level. Weight in a distant band can pull a mark far out, and the centre too.", "Densities of states are of both spins, and are converged to about 5%, except beside narrow peaks and in dips. Those at the Fermi level are averaged over about 0.1 eV, so beside a steep edge they take in its tail.", "The rest of the states lies in shells that aren't named, such as most elements' outer s, or in no orbital, as between the atoms. Most metals' empty p shells aren't projected on, so their neighbours' counts and shares take in part of that weight.", "The empty d shell of Sr is projected on for the shares, and not for the counts.", "The d shell of Sr is wide enough to take in part of the neighbours' states, so its weight at the Fermi level can be too high.", "These states are calculated without spin–orbit coupling, which would split Au 5d and Sn 5p."], "structure": {"cell": {"a": 4.409, "b": 7.331, "c": 11.266}, "sites": [["Sr", "2a", 0, 0, 0], ["Au", "2d", 0.5, 0, 0.5], ["Au", "8l", 0, 0.1937, 0.3741], ["Sn", "4j", 0.5, 0, 0.2547]], "relaxed_in": "r²SCAN", "starting_structure": "a calculated one from the Alexandria database"}, "values": {"filled_shells": {"Au 5d": {"electrons_per_atom": 9.7, "centre_eV": -4.59, "lower_mark_eV": -6.1, "upper_mark_eV": -3.1}, "Sn 5s": {"electrons_per_atom": 1.7, "centre_eV": -7.56, "lower_mark_eV": -9.7, "upper_mark_eV": -1.8}, "Sn 5p": {"electrons_per_atom": 3.0, "centre_eV": -3.35, "lower_mark_eV": -6.5, "upper_mark_eV": -0.5}}, "states_at_the_fermi_level_per_eV_per_atom": 0.34, "mean_states_per_eV_per_atom_in_ranges_from_the_fermi_level": {"−1.5 to 0 eV": 0.37, "−0.3 to 0 eV": 0.35, "0 to 0.3 eV": 0.35, "0 to 1.5 eV": 0.31}, "shares_at_the_fermi_level_percent": {"Sn 5p": 40, "Au 5d": 15, "Sr 4d": 11, "Sn 5s": 5, "the rest": 28}, "states_at_the_fermi_level_per_eV_per_atom_of_its_element": {"Sr 4d": 0.29, "Au 5d": 0.083, "Sn 5s": 0.072, "Sn 5p": 0.55}}, "ground_state": {"method": "r²SCAN", "program": "our DFT code", "energy_above_hull_meV_per_atom": 35, "magnetic_order": "none"}, "repeats": [{"of": "the analysis of the shells", "report": ["Our own script projected VASP's r²SCAN states of our DFT code's structure on free atoms' orbitals, made orthogonal by Löwdin's method, so counts and shares are approximate.", "Filled states per atom, of the shells that this analysis covers, with their centre, and in brackets their mean energies around the 10% and the 90% mark: Au 5d, 9.7 electrons at −4.62 eV (−6.09 to −3.09); Sn 5s, 1.6 electrons at −7.51 eV (−9.71 to −1.82); Sn 5p, 3.1 electrons at −3.34 eV (−6.50 to −0.49).", "Energies are from the Fermi level, and states are counted down to −12 eV, or −17 for Sn 5s and Sn 5p. A shell may have gaps between its marks, and a little weight in a distant band can pull either one far out."]}, {"of": "the analysis of the Fermi level", "report": ["Our own script projected VASP's r²SCAN states of our DFT code's structure on free atoms' orbitals, made orthogonal by Löwdin's method, so counts and shares are approximate.", "States at the Fermi level, per eV and per atom of each element: Sr 4d 0.314, Au 5d 0.086, Sn 5s 0.078 and Sn 5p 0.587. So the states there are 11% Sr 4d, 15% Au 5d, 5% Sn 5s, 41% Sn 5p and 28% in other orbitals. The d shell of Sr is wide enough to take in part of its neighbours' states, so its share can be too high.", "All the states, of both spins, per eV and atom: 0.361 at the Fermi level. Below it they average 0.348 over 0.3 eV and 0.367 over 1.5 eV, and above it 0.348 and 0.312.", "Within 1.5 eV of the Fermi level, and averaged over about 0.1 eV, that density is highest (0.42) at the lower end of that range. It is lowest (0.25) at +0.95 eV."]}], "notes_on_the_results": {"notes": ["Within 1.5 eV of the Fermi level the density of states, per eV and atom and averaged over about 0.1 eV, is highest (0.43) at the lower end of that range. Within 1.5 eV of the Fermi level it is lowest (0.25) at +0.95 eV."]}, "run_times": {"this_property": ["Our DFT code, r²SCAN single point with density of states, 2 runs (8 atoms, 9×9×9 k-mesh, 17×17×17 k-mesh for the density of states): 47 to 56 s each on 16 vCPUs (AMD EPYC).", "Of these, the runs added for the analysis of the shells (methods run: r²SCAN) used 13 vCPU-minutes.", "Of these, the runs added for the analysis of the Fermi level (methods run: r²SCAN) used 15 vCPU-minutes.", "A calculation may also rest on runs that weren't added for it."]}}